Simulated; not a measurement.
{"material": "amorphous SiO₂/largely crystalline HfO₂ with an oxide layer of 75% V and 25% Y", "family": "dipole layers between amorphous silica and largely crystalline hafnia", "design": {"dopant": "V", "codopant": "Y", "share": 25}, "added_cations_1e14_per_cm2": {"V": 5.44, "Y": 1.81}, "method": "Learned potentials made this structure. NEP89 quenched the two films, and PET-MAD relaxed them, and then, with every mass set to 25 u, melted the middle of the stack at 5000 K, held it at 3200 K for 4.5 ps, cooled it to 1400 K in 9 ps and then to 100 K, and relaxed it. r²SCAN at 500 eV (PAW, Γ point, dipole correction) then relaxed it for up to 12 steps, towards 0.12 eV/Å. Atoms tagged 0 stayed where the potentials put them, and those tagged 2 moved as one body. The undoped stacks' and crystalline oxides' values were calculated beforehand in the DFT code, with the same PAW files. A threshold shift is the vacuum step of a blank, which is the same stack with a layer of HfO₂, less this stack's.", "check_against_measurements": "This method missed its check: for six elements, differences between mean shifts were 0.32 V off, where 0.25 was allowed and predicting no change gives 0.44. That supports a large change's direction, and not its size. The other quantities are unchecked. No measured shift was compared for V. Measured with Y alone, in other stacks: −0.14 V for 0.1 nm of its oxide, and −0.22 V for 0.7 nm (Zheng et al., IEEE Transactions on Electron Devices, 2022).", "limits": "There is no silicon channel, gate metal or fixed charge, and the layer was put at the interface by hand. The potentials have no explicit long-range electrostatics. PET-MAD's energies favour large dipoles more than r²SCAN's do, so it probably exaggerates differences between layers. The slab's free faces can set its gap. The melt's height is fixed by an assumed volume for each oxide, which the added thickness mostly repeats.", "note": "This is one small glass. Its step scatters from glass to glass by 0.6 to 1.2 V, depending on the layer, so only the mean of many is a prediction. A state's shares are as the DFT code divides it among the atoms, and another division would give other shares.", "zero_of_the_shifts": "The blank only adds HfO₂ to HfO₂, which should shift nothing, yet its vacuum step lies 0.26 ± 0.05 V from that of the stack with no layer, for an unknown cause. So the zero of these shifts is unsure by about that much, and those from the blank were mostly more negative than the measured ones.", "threshold_shift_of_all_cells_V": {"mean": -0.318, "standard_error": 0.074, "cells": 126, "mean_from_the_stack_with_no_layer": -0.05}, "r2SCAN": {"vacuum_step_hafnia_less_silica_eV": -1.216, "slab_gap_eV": 1.437, "highest_filled_state_shares": {"O": 0.96, "Si": 0.0, "Hf": 0.04, "Y": 0.0, "V": 0.0}, "lowest_empty_state_shares": {"O": 0.23, "Si": 0.0, "Hf": 0.01, "Y": 0.0, "V": 0.76}, "threshold_shift_V": -0.201, "largest_force_left_eV_per_angstrom": 0.115, "dopants": {"V": {"effective_coordination_number": 3.85, "oxygen_bond_angstrom": 1.728, "share_of_its_oxygens_on_Si": 0.17, "share_of_its_oxygens_on_Hf": 0.7}, "Y": {"effective_coordination_number": 4.89, "oxygen_bond_angstrom": 2.211, "share_of_its_oxygens_on_Si": 0.55, "share_of_its_oxygens_on_Hf": 0.45}}, "Si_O_Si_bridges": 40, "oxygens_on_one_Si": 16, "O_O_bonds": 0}, "structure_from_the_learned_potentials": {"cell_angstrom": [10.5, 10.5, 30.0], "elements": "O O O O O O Si O O O O O Si Si O O Si O O Si O O Si Si O O O Si O Si Si O O O O O Si O O O Si O O Si Si Si O Si Si Si Si Si O O Si Si O O O O O Si O O Si O O O O O O O Hf O Hf Hf O Hf Hf Hf O Hf O O O O O O O Hf Hf O Hf Hf O O O O Hf O O O Hf O O O O Hf O O O O O Hf O O O Hf Hf Hf O Hf O O O Hf Hf O O O O O O O O O O Hf Hf O O O Hf O O O O Y O O O V V O V O O V O V Y V O O O O O O O O", "tags": "11011101000011110100001111110101011001101010001011111001111110011000000121112121222212212121211121221121211211122111211112222122112212222121112211111111111111111111111111", "positions_angstrom": [[10.066, 3.382, 10.815], [2.174, 7.586, 14.218], [5.738, 10.232, 6.346], [6.478, 8.245, 14.211], [2.269, 3.728, 11.188], [3.789, 10.421, 10.698], [6.43, 6.566, 7.574], [0.656, 5.654, 11.65], [1.25, 0.537, 7.459], [0.655, 1.933, 5.338], [3.642, 8.702, 6.784], [6.142, 5.999, 9.096], [9.816, 3.024, 14.062], [4.589, 5.944, 9.6], [10.057, 1.237, 9.107], [4.861, 9.636, 12.982], [0.728, 7.141, 7.975], [2.162, 1.704, 9.559], [9.621, 7.134, 5.428], [8.644, 1.46, 8.313], [10.139, 5.967, 7.732], [3.02, 0.403, 5.666], [3.646, 3.902, 10.381], [7.794, 1.23, 12.774], [7.684, 4.411, 11.172], [6.589, 1.861, 13.572], [9.059, 6.936, 10.741], [0.762, 4.057, 11.7], [0.461, 9.756, 5.233], [7.841, 7.463, 14.711], [0.999, 1.764, 8.495], [3.62, 4.746, 8.959], [2.16, 6.698, 7.323], [0.917, 7.32, 9.576], [3.576, 1.52, 12.761], [4.944, 6.432, 6.86], [1.363, 0.512, 5.842], [8.002, 2.767, 9.06], [7.914, 1.744, 11.26], [7.773, 0.113, 8.087], [3.675, 1.11, 9.609], [8.379, 9.39, 5.916], [7.559, 10.104, 12.661], [7.14, 9.61, 6.974], [4.124, 10.233, 6.723], [3.674, 7.267, 7.495], [9.254, 1.705, 13.359], [10.28, 2.947, 6.323], [0.14, 7.037, 10.979], [6.382, 9.012, 12.736], [1.282, 8.62, 13.397], [8.436, 3.123, 10.589], [0.62, 3.524, 13.245], [0.056, 8.493, 7.379], [9.87, 8.713, 5.927], [3.6, 0.023, 12.298], [0.188, 9.373, 14.397], [0.538, 8.193, 12.041], [4.558, 5.164, 11.065], [8.451, 8.429, 15.882], [8.75, 4.308, 14.139], [9.252, 5.818, 6.376], [8.962, 2.128, 6.861], [6.409, 7.874, 11.616], [6.124, 10.348, 17.427], [9.746, 4.379, 5.732], [3.961, 7.389, 9.09], [6.796, 8.162, 7.637], [7.65, 5.815, 6.782], [4.055, 0.388, 8.217], [0.745, 3.134, 7.639], [2.343, 9.787, 12.963], [5.25, 6.691, 23.237], [2.672, 9.709, 16.328], [3.194, 3.7, 20.776], [8.866, 1.897, 17.21], [5.249, 2.807, 24.71], [6.93, 2.579, 20.675], [3.499, 4.103, 24.34], [3.651, 0.845, 19.913], [1.75, 2.808, 24.712], [7.0, 9.354, 24.338], [10.5, 0.324, 22.952], [6.999, 2.853, 22.756], [7.064, 2.49, 18.707], [5.252, 8.059, 24.708], [5.249, 10.499, 24.762], [1.54, 1.491, 15.527], [3.497, 2.852, 22.755], [6.439, 7.566, 17.405], [3.499, 9.354, 24.338], [3.903, 2.78, 19.107], [6.997, 4.103, 24.34], [10.095, 3.125, 20.542], [7.048, 9.297, 18.25], [4.664, 7.4, 18.471], [3.499, 0.325, 22.948], [4.867, 4.71, 17.733], [8.747, 6.689, 23.238], [0.003, 8.104, 22.751], [2.212, 1.737, 20.988], [9.971, 2.358, 18.741], [10.5, 9.351, 24.339], [1.323, 4.166, 20.634], [3.5, 5.576, 22.951], [8.803, 0.49, 15.428], [8.393, 4.195, 20.572], [1.749, 6.689, 23.236], [2.167, 0.873, 18.234], [10.237, 5.666, 16.235], [5.976, 3.796, 15.708], [8.75, 8.058, 24.709], [8.749, 0.0, 24.767], [5.42, 2.689, 17.575], [1.775, 6.936, 21.163], [0.082, 9.174, 19.728], [0.0, 2.851, 22.758], [1.383, 9.444, 18.29], [10.439, 7.485, 20.604], [6.98, 5.756, 20.537], [10.418, 6.257, 18.882], [5.25, 1.44, 23.237], [3.5, 8.102, 22.753], [1.749, 5.249, 24.763], [5.249, 5.249, 24.764], [7.598, 6.252, 11.87], [1.749, 1.439, 23.239], [8.751, 2.809, 24.713], [2.298, 5.526, 17.069], [4.907, 6.703, 15.975], [8.746, 5.249, 24.766], [6.998, 5.575, 22.95], [9.888, 2.931, 15.706], [7.003, 8.104, 22.752], [1.749, 8.058, 24.707], [7.002, 0.327, 22.95], [1.75, 10.499, 24.765], [3.537, 7.565, 20.411], [10.498, 4.103, 24.342], [8.732, 1.67, 21.15], [3.03, 9.443, 19.879], [8.668, 6.814, 21.143], [8.751, 1.441, 23.241], [10.497, 5.576, 22.952], [4.428, 2.483, 10.114], [5.299, 6.884, 21.112], [7.497, 6.233, 15.799], [4.728, 2.573, 14.111], [5.438, 9.303, 16.406], [10.234, 0.006, 17.298], [5.252, 1.39, 21.085], [5.423, 5.282, 14.931], [9.72, 9.713, 15.794], [3.4, 5.525, 19.66], [2.648, 0.938, 16.513], [6.305, 5.626, 13.536], [6.842, 1.145, 16.744], [8.835, 4.808, 15.862], [8.669, 7.02, 13.446], [3.75, 5.894, 18.001], [3.988, 8.484, 14.943], [0.835, 6.57, 17.506], [4.028, 4.702, 14.273], [0.441, 8.111, 16.889], [4.125, 1.846, 16.131], [8.278, 3.973, 17.169], [5.004, 0.623, 18.326], [7.196, 6.363, 18.71], [2.139, 7.517, 18.526], [5.666, 4.194, 20.715]]}, "structure_after_r2SCAN": {"cell_angstrom": [10.5, 10.5, 30.0], "elements": "O O O O O O Si O O O O O Si Si O O Si O O Si O O Si Si O O O Si O Si Si O O O O O Si O O O Si O O Si Si Si O Si Si Si Si Si O O Si Si O O O O O Si O O Si O O O O O O O Hf O Hf Hf O Hf Hf Hf O Hf O O O O O O O Hf Hf O Hf Hf O O O O Hf O O O Hf O O O O Hf O O O O O Hf O O O Hf Hf Hf O Hf O O O Hf Hf O O O O O O O O O O Hf Hf O O O Hf O O O O Y O O O V V O V O O V O V Y V O O O O O O O O", "tags": "11011101000011110100001111110101011001101010001011111001111110011000000121112121222212212121211121221121211211122111211112222122112212222121112211111111111111111111111111", "positions_angstrom": [[10.082, 3.358, 10.854], [2.345, 7.614, 14.316], [5.738, 10.232, 6.346], [6.614, 8.28, 14.302], [2.282, 3.693, 11.169], [3.844, 10.458, 10.753], [6.43, 6.566, 7.574], [0.69, 5.629, 11.651], [1.25, 0.537, 7.459], [0.655, 1.933, 5.338], [3.642, 8.702, 6.784], [6.142, 5.999, 9.096], [9.912, 3.046, 14.139], [4.589, 5.94, 9.591], [10.059, 1.238, 9.101], [4.96, 9.645, 13.048], [0.728, 7.141, 7.975], [2.157, 1.666, 9.565], [9.621, 7.134, 5.428], [8.644, 1.46, 8.313], [10.139, 5.967, 7.732], [3.02, 0.403, 5.666], [3.654, 3.902, 10.366], [7.846, 1.258, 12.876], [7.738, 4.462, 11.19], [6.649, 1.835, 13.73], [9.128, 7.005, 10.833], [0.791, 4.034, 11.713], [0.461, 9.756, 5.233], [7.979, 7.492, 14.8], [0.999, 1.764, 8.495], [3.628, 4.741, 8.942], [2.16, 6.698, 7.323], [0.935, 7.318, 9.58], [3.712, 1.528, 12.868], [4.944, 6.432, 6.86], [1.363, 0.512, 5.842], [8.006, 2.741, 9.108], [7.897, 1.811, 11.373], [7.773, 0.113, 8.087], [3.681, 1.104, 9.618], [8.379, 9.39, 5.916], [7.655, 10.132, 12.733], [7.14, 9.61, 6.974], [4.124, 10.233, 6.723], [3.674, 7.267, 7.495], [9.302, 1.736, 13.456], [10.28, 2.947, 6.323], [0.221, 7.045, 11.018], [6.487, 9.035, 12.82], [1.432, 8.606, 13.465], [8.448, 3.137, 10.628], [0.689, 3.514, 13.264], [0.056, 8.493, 7.379], [9.87, 8.713, 5.927], [3.702, 0.042, 12.362], [0.332, 9.337, 14.485], [0.705, 8.145, 12.108], [4.542, 5.172, 11.059], [8.621, 8.445, 15.964], [8.882, 4.351, 14.235], [9.252, 5.818, 6.376], [8.962, 2.128, 6.861], [6.503, 7.887, 11.711], [6.332, 10.367, 17.543], [9.746, 4.379, 5.732], [3.961, 7.389, 9.09], [6.796, 8.162, 7.637], [7.65, 5.815, 6.782], [4.055, 0.388, 8.217], [0.745, 3.134, 7.639], [2.442, 9.81, 13.02], [5.518, 6.775, 23.409], [2.845, 9.759, 16.47], [3.452, 3.744, 20.94], [9.094, 1.93, 17.354], [5.517, 2.891, 24.883], [7.196, 2.647, 20.838], [3.767, 4.187, 24.513], [3.925, 0.883, 20.086], [2.018, 2.892, 24.885], [7.268, 9.438, 24.51], [10.768, 0.408, 23.124], [7.267, 2.937, 22.928], [7.296, 2.502, 18.867], [5.52, 8.143, 24.88], [5.517, 10.584, 24.935], [1.755, 1.579, 15.715], [3.765, 2.936, 22.928], [6.621, 7.58, 17.52], [3.767, 9.438, 24.51], [4.163, 2.815, 19.266], [7.265, 4.187, 24.512], [10.347, 3.201, 20.683], [7.248, 9.298, 18.355], [4.844, 7.428, 18.59], [3.767, 0.409, 23.121], [4.999, 4.736, 17.828], [9.015, 6.774, 23.41], [0.271, 8.188, 22.924], [2.498, 1.791, 21.156], [10.198, 2.477, 18.854], [10.768, 9.435, 24.512], [1.583, 4.216, 20.806], [3.768, 5.66, 23.123], [9.011, 0.493, 15.538], [8.647, 4.262, 20.712], [2.017, 6.773, 23.408], [2.382, 0.913, 18.41], [10.356, 5.692, 16.418], [6.139, 3.822, 15.817], [9.018, 8.142, 24.881], [9.017, 0.084, 24.94], [5.659, 2.723, 17.726], [2.032, 7.02, 21.33], [0.335, 9.257, 19.902], [0.268, 2.935, 22.93], [1.599, 9.484, 18.438], [10.695, 7.576, 20.794], [7.237, 5.84, 20.695], [10.63, 6.3, 19.09], [5.518, 1.524, 23.41], [3.768, 8.187, 22.926], [2.017, 5.333, 24.936], [5.517, 5.333, 24.937], [7.698, 6.28, 11.959], [2.017, 1.524, 23.412], [9.019, 2.893, 24.885], [2.428, 5.558, 17.236], [5.059, 6.738, 16.1], [9.014, 5.333, 24.939], [7.266, 5.66, 23.123], [10.034, 2.957, 15.783], [7.271, 8.188, 22.925], [2.017, 8.142, 24.879], [7.27, 0.412, 23.122], [2.018, 10.583, 24.938], [3.789, 7.608, 20.559], [10.766, 4.187, 24.514], [9.007, 1.75, 21.312], [3.294, 9.481, 20.017], [8.925, 6.888, 21.31], [9.019, 1.525, 23.413], [10.765, 5.66, 23.125], [4.435, 2.488, 10.091], [5.554, 6.958, 21.267], [7.636, 6.257, 15.888], [4.807, 2.606, 14.248], [5.618, 9.346, 16.518], [10.435, 0.037, 17.421], [5.517, 1.454, 21.251], [5.564, 5.305, 15.06], [9.916, 9.715, 15.915], [3.624, 5.567, 19.811], [2.855, 0.991, 16.695], [6.403, 5.642, 13.634], [7.077, 1.168, 16.891], [8.982, 4.829, 15.969], [8.787, 7.028, 13.532], [3.91, 5.936, 18.141], [4.141, 8.512, 15.067], [0.994, 6.604, 17.684], [4.136, 4.731, 14.462], [0.586, 8.143, 17.065], [4.347, 1.864, 16.3], [8.401, 3.965, 17.247], [5.236, 0.651, 18.466], [7.372, 6.393, 18.839], [2.342, 7.556, 18.663], [5.941, 4.264, 20.866]]}, "run_times": ["melt and quench of 2 cells with the learned potential PET-MAD, 64 runs (170 atoms): 2,615 to 6,395 s each on 4 vCPUs (AMD EPYC, Intel Xeon).", "r²SCAN relaxation, 128 runs (170 atoms): 99 to 728 s each on 16 vCPUs (AMD EPYC, Intel Xeon).", "HSE06 single point, 4 runs (170 atoms): 606 to 1,028 s each on 16 vCPUs (AMD EPYC, Intel Xeon)."]}